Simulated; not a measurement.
{"formula": "AuScO3", "space_group": "Cmmm", "property": "spin–orbit splittings at the band edges", "method": {"name": "r²SCAN with spin–orbit coupling", "program": "dft", "known_error": "In our tests on 11 semiconductors with no atom heavier than tellurium, r²SCAN's split-off energies were typically 5% under the measured ones (in Carrier and Wei, arXiv:cond-mat/0403409), while its gaps are usually too narrow, and its spin splittings have had only one test against measurement (Sakano et al., arXiv:1205.3005)."}, "notes": ["The bands, and so the gap, were made self-consistent with spin–orbit coupling, with no atom moved.", "The crystal has an inversion, which with time reversal keeps every level twofold, so no band's spins are split.", "Coordinates of k are in the reciprocal axes of the conventional cell."], "caution": "The crystal's structure or ground state is in some doubt; see the notes after the results.", "structure": {"cell": {"a": 8.07, "b": 10.085, "c": 3.159}, "sites": [["Au", "2a", 0, 0, 0], ["Au", "2b", 0.5, 0, 0], ["Sc", "4f", 0.25, 0.25, 0.5], ["O", "4j", 0, 0.1312, 0.5], ["O", "8p", 0.1697, 0.3604, 0]], "relaxed_in": "r²SCAN", "starting_structure": "a calculated one from the Alexandria database"}, "values": {"r²SCAN_gap_without_the_coupling_eV": 1.0, "r²SCAN_gap_with_the_coupling_eV": 1.0, "valence_top_at": "zone-boundary point k = (0, 0, 0.5)", "conduction_bottom_at": "zone-boundary point k = (0, 1, 0.5)", "valence_spin_splitting_meV": 0, "valence_spin_splitting_coefficient_α_eV_Å": 0, "conduction_spin_splitting_meV": 0, "conduction_spin_splitting_coefficient_α_eV_Å": 0}, "ground_state": {"method": "r²SCAN", "program": "dft", "energy_above_hull_meV_per_atom": 49, "magnetic_order": "none"}, "notes_on_the_results": {"notes": ["Without the coupling, neither edge is a threefold level that lies clear of the other bands, so no split-off energy is given.", "The remaining notes are on the crystal's structure and ground state.", "In our tests on compounds of Rh, Ir, Pd, Pt or Au with oxygen or a halogen, so narrow a gap in r²SCAN was typically 45 to 65% narrower than HSE06's, which may itself be too wide."]}, "run_times": {"this_property": ["r²SCAN+SOC single point with band energies (10 atoms, 72 k-points, with a search for the band edges over many further k-points): 8 s on 16 vCPUs (AMD EPYC)."]}}